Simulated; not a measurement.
{"reaction": "ZrEt(OMe)3 → ZrEt(OMe)2 + OMe", "what": "Loss of OMe from ethyltrimethoxozirconium as a radical, in the gas", "ligands": {"Et": "ethyl", "OMe": "methoxo"}, "about": "Each species is calculated as one uncharged molecule in vacuum, in its lowest form found, whatever its form in a real solid, liquid or vapour. Molecules are chosen to fill series, and some have never been made.", "series": ["Loss of OMe from MEt(OMe)3 as a radical, in the gas", "Loss of X from ZrEtX3 as a radical, in the gas", "Loss of OMe from Zr(OMe)3Z as a radical, in the gas"], "method": {"program": "The DFT code, in Gaussian basis sets, with all electrons and scalar relativity (X2C).", "structures": "Shapes, conformers and spins were searched with the learned potential OrbMol-v2. The lowest few of each spin were then relaxed in PBE0-D3(BJ), which also gave the harmonic vibrations. That used x2c-TZVPPall on C and H, and the energies' basis on other atoms.", "energies": "Single points on those structures, each with a search for lower electronic states, in x2c-TZVPPall (quadruple zeta from K on) with added diffuse functions, and with no counterpoise correction. Open shells are unrestricted, and so is a singlet where that lowers it. Each species has the spin that is lowest in ωB97M-V, which is the main method. ωB97M(2) is a double hybrid. Its second-order term can fail badly for a partly filled d shell, above all in the first row.", "CCSD(T)": "On restricted Hartree–Fock orbitals, in x2c-TZVPPall, plus MP2's change on going to x2c-QZVPPall with added diffuse functions. Hf to Hg instead have cc-pwCVTZ-PP and cc-pwCVQZ-PP, with core potentials. The valence is correlated, with any shells just under it, and the rest is frozen. It isn't extrapolated to a complete basis.", "thermal_terms": "An ideal gas at 1 bar, of rigid rotors with PBE0-D3(BJ)'s unscaled harmonic vibrations. The entropy of modes under about 100 cm⁻¹ is damped by Grimme's formula. Only one conformer counts, so entropies and free energies of floppy molecules are rough. All the methods share these terms, and the spin–orbit shift.", "charges_and_bond_orders": "Intrinsic charges and spin populations come from the DFT code's own form of intrinsic atomic orbitals, and bond orders are Wiberg–Mayer indices in similar orbitals.", "spin_orbit_coupling": "Its shift is that of self-consistent two-component PBE0, in a triple-zeta basis with spin–orbit core potentials on heavy atoms. A light degenerate radical has its first-order lowering instead, and a free F, Cl or Br atom has its hydride's shift plus that lowering (an atom's from the DFT code's built-in PBE atom)."}, "check_against_measurements": "This reaction counts as unchecked, as the check had too few cases like it. On 30 measured transition metals' bond enthalpies (nearly all to F, Cl or methyl, and none of them to Zr or Hf), ωB97M-V is off by a mean of 18 kJ/mol (4.8%), and passes the marks that were set beforehand.", "check_of_the_search": "Of 139 random reactions that were searched again, with 2.5 times the effort and other random starts, 0 of 263 species and 2 of 32 saddles came out over 4 kJ/mol lower. The largest fall in a barrier was 41 kJ/mol (13%). The reaction enthalpies moved by a mean of 0.1 kJ/mol (0.04%). That leaves out 1 whose repeat hadn't ended.", "products_less_reactants": {"enthalpy_at_298_K_kJ_per_mol": {"ωB97M-V": 487.7, "PBE0-D3(BJ)": 467.0, "r²SCAN-D4": 462.3, "ωB97M(2)": 494.0, "CCSD(T)": 498.3}, "agreement": "The 5 values agree on its sign. They span 36 kJ/mol, or 7% of ωB97M-V's.", "its_parts_kJ_per_mol": {"ωB97M-V electronic energy": 503.8, "spin–orbit shift": -0.8, "PBE0-D3(BJ) zero-point energy": -15.3, "heating to 298 K": 0.0}, "PBE0-D3(BJ)_entropy_at_298_K_J_per_mol_K": 159, "ωB97M-V_Gibbs_energy_at_1_bar_kJ_per_mol": {"298 K": 440, "500 K": 405, "700 K": 369}, "D3(BJ)_dispersion's_part_of_PBE0's_value_kJ_per_mol": 7.7}, "the_broken_bond_in_PBE0-D3(BJ)": {"ligand": "OMe", "distances_Å": {"Zr–O": 1.922}, "bond_order": 0.98, "relaxed_force_constant_N_per_m": 375, "ligand's_intrinsic_charge_e": -0.38, "ligand's_Bader_charge_e": -0.66, "electronic_energy_to_part_the_unrelaxed_fragments_kJ_per_mol": 512, "their_relaxation_afterwards_kJ_per_mol": {"the rest": -25, "the ligand": -4}}, "ceilings_on_the_rate": {"method": "A rough ceiling, as no path was searched: the equilibrium constant, times the rate at which the two products would rejoin if every collision of hard spheres 5 Å across did so, and at most kT/h. A barrier to rejoining, a change of spin or the need to line up makes the real rate lower, perhaps by powers of ten. It's the forward rate alone, in the high-pressure limit, so a small molecule at a reactor's pressure can be far slower, and a surface far faster. The rates aren't checked against measurements, and an error of 10 kJ/mol changes one 8-fold at 300 °C. The methods share their entropies, whose error can be tenfold too, and isn't in the spread.", "200 °C": {"log10_of_the_rate_per_s": {"ωB97M-V": -35.3, "PBE0-D3(BJ)": -33.0, "r²SCAN-D4": -32.5, "ωB97M(2)": -36.0, "CCSD(T)": -36.5}, "spread_across_methods_in_powers_of_ten": 4.0, "in_ωB97M-V": {"set_by": "the products' parting", "ΔH_kJ_per_mol": 486, "log10_of_the_prefactor_of_exp(−ΔH/RT)_per_s": 18.4}}, "300 °C": {"log10_of_the_rate_per_s": {"ωB97M-V": -25.9, "PBE0-D3(BJ)": -24.0, "r²SCAN-D4": -23.5, "ωB97M(2)": -26.4, "CCSD(T)": -26.8}, "spread_across_methods_in_powers_of_ten": 3.3, "in_ωB97M-V": {"set_by": "the products' parting", "ΔH_kJ_per_mol": 485, "log10_of_the_prefactor_of_exp(−ΔH/RT)_per_s": 18.4}}, "400 °C": {"log10_of_the_rate_per_s": {"ωB97M-V": -19.2, "PBE0-D3(BJ)": -17.6, "r²SCAN-D4": -17.2, "ωB97M(2)": -19.7, "CCSD(T)": -20.0}, "spread_across_methods_in_powers_of_ten": 2.8, "in_ωB97M-V": {"set_by": "the products' parting", "ΔH_kJ_per_mol": 484, "log10_of_the_prefactor_of_exp(−ΔH/RT)_per_s": 18.4}}}, "species": [{"species": "ZrEt(OMe)3", "name": "ethyltrimethoxozirconium", "formula": "C5H14O3Zr", "spin": "singlet", "starts_relaxed": {"by the learned potential": 32, "by DFT, until clearly higher": 1}, "in_PBE0-D3(BJ)": {"bonds_to_the_centre": [{"ligand": "Et", "count": 1, "distances_Å": {"Zr–C": 2.242}, "bond_order": 0.82, "relaxed_force_constant_N_per_m": 173, "ligand's_intrinsic_charge_e": -0.4}, {"ligand": "OMe", "count": 3, "distances_Å": {"Zr–O": 1.922}, "bond_order": 0.98, "relaxed_force_constant_N_per_m": 375, "ligand's_intrinsic_charge_e": -0.38}], "angles_degrees": {"C–Zr–O": [104, 105], "O–Zr–O": [114]}, "centre's_charge_e": {"intrinsic": 1.55, "Bader": 2.51}, "dipole_moment_D": 1.82, "highest_filled_level_eV": -6.39, "orbital_gap_eV": 6.05, "zero_point_energy_kJ_per_mol": 491.8, "entropy_at_298_K_J_per_mol_K": 543, "strongest_harmonic_infrared_bands_[cm⁻¹,km/mol]": [[531, 128], [1208, 1341], [1252, 166], [3006, 411], [3073, 252]], "atoms_Å": "Zr 0.000 0.000 0.000; C -3.090 -0.494 0.464; C -1.754 -0.844 1.114; H -3.239 0.588 0.404; H -3.153 -0.880 -0.558; H -3.949 -0.901 1.009; H -1.632 -1.933 1.180; H -1.720 -0.474 2.147; C -0.154 -1.194 -3.078; O -0.154 -0.739 -1.768; H -0.047 -0.363 -3.782; H 0.669 -1.896 -3.248; H -1.093 -1.711 -3.303; C 2.768 -0.953 1.528; O 1.554 -0.601 0.958; H 2.614 -1.675 2.336; H 3.274 -0.076 1.946; H 3.432 -1.409 0.786; C -0.320 3.288 0.040; O -0.260 1.903 0.069; H -0.219 3.664 -0.984; H -1.279 3.638 0.436; H 0.479 3.727 0.646"}}, {"species": "ZrEt(OMe)2", "name": "ethyldimethoxozirconium", "formula": "C4H11O2Zr", "spin": "doublet", "⟨S²⟩_in_ωB97M-V": 0.752, "starts_relaxed": {"by the learned potential": 32, "by DFT, until clearly higher": 2}, "in_PBE0-D3(BJ)": {"bonds_to_the_centre": [{"ligand": "Et", "count": 1, "distances_Å": {"Zr–C": 2.233}, "bond_order": 0.78, "relaxed_force_constant_N_per_m": 182, "ligand's_intrinsic_charge_e": -0.37}, {"ligand": "OMe", "count": 2, "distances_Å": {"Zr–O": 1.916}, "bond_order": 1.03, "relaxed_force_constant_N_per_m": 371, "ligand's_intrinsic_charge_e": -0.36}], "angles_degrees": {"C–Zr–O": [112], "O–Zr–O": [123]}, "centre's_charge_e": {"intrinsic": 1.1, "Bader": 1.92}, "centre's_intrinsic_spin_population": 0.99, "dipole_moment_D": 0.3, "highest_filled_level_eV": -4.01, "orbital_gap_eV": 3.1, "zero_point_energy_kJ_per_mol": 381.0, "entropy_at_298_K_J_per_mol_K": 469, "strongest_harmonic_infrared_bands_[cm⁻¹,km/mol]": [[551, 103], [1202, 648], [1231, 284], [3009, 240], [3077, 157]], "atoms_Å": "Zr 0.000 0.000 0.000; C -2.246 0.509 1.240; C -1.252 1.603 0.921; H -3.214 0.621 0.750; H -1.921 -0.535 0.886; H -2.409 0.344 2.306; H -0.844 2.089 1.806; H -1.643 2.357 0.241; C 0.262 0.200 -3.279; O 0.030 0.117 -1.913; H 0.861 -0.648 -3.627; H -0.686 0.197 -3.827; H 0.796 1.123 -3.526; C 2.782 -0.659 1.637; O 1.544 -0.411 1.058; H 2.687 -1.398 2.438; H 3.199 0.258 2.064; H 3.491 -1.047 0.898"}}, {"species": "OMe", "name": "methoxyl radical", "formula": "CH3O", "smiles": "C[O]", "spin": "doublet", "⟨S²⟩_in_ωB97M-V": 0.754}], "run_times": ["search over shapes, conformers and spins, with the learned potential OrbMol-v2, 3 runs (5 to 23 atoms): 16 to 155 s each on 4 vCPUs (AMD EPYC).", "PBE0-D3(BJ) relaxations and vibrations, in the DFT code, 2 runs (18 to 23 atoms): 335 to 491 s each on 8 vCPUs (AMD EPYC).", "single points in four functionals, with PBE0's charges and bond orders, in the DFT code, 2 runs (18 to 23 atoms): 174 to 236 s each on 8 vCPUs (AMD EPYC).", "PBE0-D3(BJ) relaxations and vibrations, in the DFT code (5 atoms): 26 s on 4 vCPUs (AMD EPYC).", "single points in four functionals, with PBE0's charges and bond orders, in the DFT code (5 atoms): 17 s on 4 vCPUs (AMD EPYC).", "PBE0 single points without and with spin–orbit coupling, in the DFT code, 2 runs (18 to 23 atoms): 73 to 109 s each on 8 vCPUs (AMD EPYC, Intel Xeon).", "CCSD(T) in a triple-zeta basis, and MP2 in a quadruple-zeta one, in the DFT code (23 atoms): 22 s on one H200.", "CCSD(T) in a triple-zeta basis, and MP2 in a quadruple-zeta one, in the DFT code, in which at least one calculation stopped for want of memory (18 atoms): 167 s on 16 vCPUs (AMD EPYC).", "CCSD(T) in a triple-zeta basis, and MP2 in a quadruple-zeta one, in the DFT code (18 atoms): 1,299 s on 32 vCPUs (AMD EPYC).", "PBE0 single points without and with spin–orbit coupling, in the DFT code (5 atoms): 7 s on 4 vCPUs (AMD EPYC).", "CCSD(T) in a triple-zeta basis, and MP2 in a quadruple-zeta one, in the DFT code (5 atoms): 16 s on 4 vCPUs (AMD EPYC).", "PBE0-D3(BJ) single points of the two unrelaxed fragments, in the DFT code (18 atoms): 16 s on 8 vCPUs (AMD EPYC)."]}